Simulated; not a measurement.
{"formula": "RbUO3", "space_group": "Pm-3m", "property": "relaxed structure and formation energy", "method": {"name": "r²SCAN+U (U = 1 eV on uranium)", "program": "dft", "known_error": "On oxides and halides of Ce and uranium in our tests, it missed measured formation enthalpies by 0.04 eV per atom on average."}, "notes": ["A learned potential took the relaxation's first steps, and DFT finished it. No distortion of lower symmetry was looked for, except any that an order of spins or orbitals brings, so the crystal may be unstable against one.", "The values with spin–orbit coupling rest on a further run, with no atom moved and the spins started along c. All the others leave it out.", "The hull is built from a list of measured and predicted phases of these elements, in the same method. Most of those were relaxed by a learned potential and then loosely by DFT, which in a few left the potential's cell as it was.", "The energies of the metals with a U, and of O₂, F₂ and Cl₂, each have a shift that is fitted to measured formation enthalpies.", "The formation energy is relative to bcc Rb, uranium's fitted energy and O₂'s fitted energy.", "Our list of phases has no other structure of this formula, so none was compared.", "The moments on uranium are the spins alone, without the orbital moment, which opposes the spin and is usually as large or larger. The real moments on uranium, and their order, may be quite different, or they may vanish.", "Uranium has no stable isotope, so this crystal is radioactive.", "Its gap is called direct or indirect in the zone of the magnetic cell, which is twice as large as the crystal's primitive cell and folds its bands.", "The formation energy isn't corrected for spin–orbit coupling.", "In our tests on UO₂, CeO₂ and CeF₃, the gap in r²SCAN+U was about 1 to 3 eV too narrow (against the measured gaps in Chen and Kaltsoyannis, J. Phys. Chem. C 126, 11426, 2022; Lukens et al., Chemical Science, 2023; and Itoh et al., Journal of Luminescence, 2009).", "With spin–orbit coupling a gap in r²SCAN+U is usually too narrow, so it needn't be nearer the real one than the gap without.", "r²SCAN+U can choose the wrong magnetic order, or give one to a crystal that really has none."], "caution": "Some of these results are doubtful; see the notes after them.", "values": {"formation_energy_eV_per_atom": -3.158, "energy_above_hull_meV_per_atom": 0, "band_gap_eV": 2.42, "gap_is_direct": false, "least_direct_gap_eV": 2.44, "density_g_per_cm3": 7.57, "volume_Å3_per_atom": 16.31, "magnetic_order": "antiferromagnetic", "kind_of_order_is_decided_in_this_method": true, "net_moment_μB_per_formula_unit": 0.0, "band_gap_with_spin_orbit_eV": 2.0, "dimensions_of_bonding": 3, "is_polar": false, "nearest_neighbours_Å": {"U–O": 2.17, "Rb–O": 3.07}, "neighbours": {"Rb": "12 O at 3.07 Å [RbO₁₂ cuboctahedron]", "U": "6 O at 2.17 Å [UO₆ octahedron]", "O": "2 U at 2.17 Å (180° apart) and 4 Rb at 3.07 Å"}, "shortest_distances_of_other_pairs_Å": {"Rb–U": 3.76}, "lowest_mixture_of_other_formulas": [{"formula": "Rb4U3O10", "space_group": "I4/mmm", "share_of_atoms": 0.85, "formation_energy_eV_per_atom": -2.995, "structure_is_from": "Alexandria"}, {"formula": "UO2", "space_group": "Cmce", "share_of_atoms": 0.15, "formation_energy_eV_per_atom": -3.696, "structure_is_from": "our own calculations"}], "energy_above_that_mixture_meV_per_atom": -58}, "measured": ["Measured at an unlisted temperature: a = 4.322 Å (Journal of Solid State Chemistry 177, 2231, 2004; COD 1533796). The relaxed volume is 1.0% larger.", "The measured magnetic order is antiferromagnetic, in a G-type pattern, by neutron diffraction, on a powder (Berghe et al., Journal of Solid State Chemistry, 2004).", "The measured ordered moment of its U atoms is about 0.2 μB, at a low temperature, by neutron diffraction, on a powder (Berghe et al., Journal of Solid State Chemistry, 2004). In U the orbital moment opposes the spin and is often the larger, so the measured moment can't be compared with a calculated spin, and any nearness of the two is chance.", "A real order can be non-collinear, or repeat over a longer distance than any of the few arrangements that are calculated.", "An ordered moment that is measured by neutrons includes the orbital part, and in an antiferromagnet is lowered by zero-point fluctuations of the spins, while a calculated one is the spin within a sphere.", "Measured: formation enthalpy -1521 kJ/mol, or -3.153 eV/atom (298.15 K, solution calorimetry).", "Measured: formation enthalpy -1521 kJ/mol (298.15 K, solution calorimetry).", "Measured: volume 16.15 Å³/atom (diffraction)."], "structure": {"cell": {"a": 4.336}, "sites": [["Rb", "1a", 0, 0, 0], ["U", "1b", 0.5, 0.5, 0.5], ["O", "3c", 0, 0.5, 0.5]], "relaxed_in": "r²SCAN+U (U = 1 eV on uranium)", "before_relaxation": {"source": "a measured one from the Crystallography Open Database", "space_group": "Pm-3m", "cell": {"a": 4.322}, "sites": [["Rb", "1a", 0, 0, 0], ["U", "1b", 0.5, 0.5, 0.5], ["O", "3c", 0, 0.5, 0.5]]}}, "notes_on_the_results": {"notes": ["Through its 6 O, U shares corners with 6 U (U–O–U 180°). That count leaves out Rb.", "The relaxed crystal is itself among the listed phases, one from the Materials Project, and the Materials Project or the COD lists a sample in its space group.", "Occupations of the f shells' natural orbitals, out of 1 for each spin, with U = 1 eV on uranium: U, majority 1.00, 0.23 × 3, 0.08 × 3 and minority 0.16 × 3, 0.08 × 3, 0.00. These 5f orbitals are found without spin–orbit coupling, which would mix them, so the real states are combinations of them.", "The electrons with a U may settle in several states, and this is the lowest that a search found in this cell."]}, "run_times": {"relaxation_and_ground_state": ["r²SCAN+U single point, 13 runs: from 3 s (5 atoms, 108 k-points, light settings) to 21 s (10 atoms, 6×6×6 k-mesh, spin-polarised) on 4 vCPUs (AMD EPYC), summing to 1.8 min.", "r²SCAN+U search for the lowest filling of the orbitals, 2 runs (spin-polarised, light settings): 6 s (10 atoms, 16 k-points) and 18 s (5 atoms, 32 k-points) on 4 vCPUs (AMD EPYC).", "r²SCAN+U relaxation (5 atoms, 108 k-points, spin-polarised, 5 steps): 12 s on 4 vCPUs (AMD EPYC).", "r²SCAN+U single point with band energies, 3 runs (10 atoms, spin-polarised): from 21 s (6×6×6 k-mesh, bands at 15 k-points) to 33 s (4×4×4 k-mesh, bands at 10 k-points) on 4 vCPUs, summing to 78 s.", "r²SCAN+U+SOC single point with band energies (10 atoms, 4×4×4 k-mesh, bands at 10 k-points): 88 s on 4 vCPUs (AMD EPYC).", "r²SCAN+U+SOC single point with band energies (10 atoms, 4×4×4 k-mesh, with a search for the band edges over many further k-points): 77 s on 16 vCPUs (AMD EPYC).", "Together these used 41 vCPU-minutes."]}}